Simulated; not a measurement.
{"formula": "YCrGeO5", "space_group": "Pbam", "property": "refractive index and optical absorption", "method": {"name": "r²SCAN+U by independent particles, moved to HSE06's gap, without excitons, local fields, phonons or spin–orbit coupling", "program": "dft", "known_error": "We have no test on magnets, and in our tests on 54 other crystals with direct gaps over 1.2 eV, it missed the refractive index measured below the gap by 3% on average."}, "notes": ["In a magnet one shift for all transitions is crude, and those within an ion's own shell, which colour many such crystals, are missing.", "The onsets share the error of HSE06's gap. In our tests on 44 magnetic insulators of 3d metals, HSE06 missed the measured gap, mostly an edge of absorption, by 0.7 eV on average, and was usually too wide.", "The remaining notes are on the crystal's structure and ground state.", "In our tests on oxides, the gap in r²SCAN with a U missed measured ones by 0.5 eV on average, and was about as often too wide as too narrow.", "r²SCAN+U can choose the wrong magnetic order, or give one to a crystal that really has none."], "structure": {"cell": {"a": 7.365, "b": 8.424, "c": 5.688}, "sites": [["Y", "4g", 0.1447, 0.3259, 0], ["Cr", "4e", 0, 0, 0.2522], ["Ge", "4h", 0.1136, 0.644, 0.5], ["O", "4f", 0, 0.5, 0.2872], ["O", "4g", 0.1693, 0.0556, 0], ["O", "4h", 0.1622, 0.0768, 0.5], ["O", "8i", 0.1056, 0.783, 0.252]], "relaxed_in": "r²SCAN+U (U = 1 eV on Cr)", "starting_structure": "a calculated one from the Materials Project"}, "values": {"refractive_index_at_long_wavelengths": 1.98, "electronic_permittivity": 3.92, "refractive_index_at_589_nm": 2.01, "refractive_index_at_589_nm_by_polarisation": {"along a": 1.97, "along b": 2.04, "along c": 2.03}, "birefringence_at_long_wavelengths": 0.059, "birefringence_at_589_nm": 0.065, "abbe_number": 42, "onset_of_direct_absorption_at_1_per_μm_eV": 5.03, "onset_above_band_gap_eV": 0.26, "onset_of_direct_absorption_at_10_per_μm_eV": 5.4, "direct_absorption_at_589_nm_per_μm": 0, "efficiency_of_an_ideal_solar_cell_0.5_μm_thick_by_direct_absorption_percent": 0.0}, "ground_state": {"method": "r²SCAN+U", "program": "dft", "energy_above_hull_meV_per_atom": 0, "magnetic_order": "antiferromagnetic"}, "notes_on_the_results": {"notes": ["Every transition is moved up by 1.33 eV, which makes the least direct gap 4.84 eV, as in HSE06. The band gap in HSE06 is 4.78 eV, and without phonons nothing is absorbed between the two.", "The transition across r²SCAN+U's least direct gap, at Γ, is forbidden or nearly so: its Kane energy 2|p|²/m is under 0.01 eV. The first transition at that point whose mean Kane energy is 1 eV or more lies 1.27 eV higher.", "The polarisations' onsets lie close together: their spread, from where one reaches 1 per μm to where all do, is 0.03 eV.", "Up to 12 eV, the mean ε₂, smoothed by 0.1 eV, has peaks of 0.98 at 5.5 eV, 5.2 at 8.5 eV and 4.6 at 11.4 eV."]}, "run_times": {"this_property": ["HSE06 single point with band energies (32 atoms, 16 k-points, bands at 3 k-points, spin-polarised): 84 s on 16 vCPUs (AMD EPYC).", "r²SCAN+U single point with independent-particle optics (32 atoms, 120 k-points, 60-point k-mesh for the optics, 261 bands, k·p interpolation between the k-points, spin-polarised): 2.2 min on 16 vCPUs (AMD EPYC).", "r²SCAN+U single point with independent-particle optics (32 atoms, 120 k-points, 1 k-point for the optics, 91 empty bands, spin-polarised): 1.8 min on 16 vCPUs (AMD EPYC).", "Together these used 87 vCPU-minutes."]}}